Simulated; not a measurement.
{"formula": "Mg3Nb2O8", "space_group": "Cmce", "property": "point defect", "of": {"defect": "Nb vacancy"}, "method": {"name": "r²SCAN supercell at one k-point, searched from several starting structures in PBEsol, corrected for its size, and set against HSE06's band edges", "program": "VASP 6.6.1, with our DFT code for the band edges and the permittivity, and pydefect 0.10.1 for the correction"}, "notes": ["Charges from +3 to −5 were calculated, in a supercell of 78 atoms whose images lie 10.5 Å apart. There, at one mean-value k-point, away from Γ, VASP relaxed 80 defect structures with PBEsol, and then, with r²SCAN, the best at each charge that the defect held. A relaxation stops, often at its first step in the second functional, once it is predicted to gain under 4 meV more in the first or 8 meV in the second, and that gain is counted. One that runs out of steps may have up to 50 meV left. The size correction (after Kumagai and Oba) uses a static permittivity of 8.1 to 9.1 by axis.", "Only the nearest neighbours are listed, so longer bonds may be left out.", "The remaining notes are on the crystal's structure and ground state.", "In a wide-gap oxide of Ti, V, Nb, Ta, Mo or W, the gap in r²SCAN is typically 0 to 15% below the measured edge of absorption, by our tests."], "caution": "Some of these results are doubtful; see the notes after them.", "values": {"stable_charges": null, "transition_levels": null}, "structure": {"cell": {"a": 6.124, "b": 11.861, "c": 8.574}, "sites": [["Mg", "4a", 0, 0, 0], ["Mg", "8e", 0.25, 0.1305, 0.25], ["Nb", "8f", 0, 0.1246, 0.6176], ["O", "8f", 0, 0.0012, 0.2423], ["O", "8f", 0, 0.2434, 0.2322], ["O", "16g", 0.2418, 0.1162, 0.4917]], "relaxed_in": "r²SCAN", "starting_structure": "a guess, made by putting other elements into another crystal's structure, and relaxing or resizing it with learned potentials"}, "ground_state": {"method": "r²SCAN", "program": "our DFT code", "energy_above_hull_meV_per_atom": 46, "magnetic_order": "none"}, "notes_on_the_results": {"notes": ["The band edges are HSE06's, by our DFT code, 6.1 eV apart. Aligned by the mean electrostatic potential, HSE06's valence-band top lies 0.75 eV below r²SCAN's, and its conduction-band bottom 0.39 eV above r²SCAN's, whose gap is 4.97 eV with the supercell's settings. Unless it is said below, a deep level stays put while those edges move, so its depth changes by that edge's shift.", "The defect's levels aren't settled, since at a charge of −3 a run didn't finish or didn't settle, and at a charge of −1 the whole cell rearranged. Started from the same rearrangement, the perfect supercell gains nothing that matters in PBEsol, so the rearrangement is the defect's own, and reaches too far for this cell.", "The study goes on without counting those runs of the defect, so none of the numbers below is settled. As the Fermi level rises through the gap, the defect's charge goes from +3 to +2, then +1, then −2, then −3, then −5. (+3/+2) lies 0.33 eV above the valence-band top and 5.78 eV below the conduction-band bottom. (+2/+1) lies 1.06 eV above the valence-band top and 5.06 eV below the conduction-band bottom. (+1/−2) lies 2.91 eV above the valence-band top and 3.20 eV below the conduction-band bottom. It takes more than one electron at once, but there the charge 0 lies 0.03 eV higher and −1 lies 0.05 eV higher, so near that a negative U isn't shown. (−2/−3) lies 3.90 eV above the valence-band top and 2.21 eV below the conduction-band bottom. (−3/−5) lies 4.31 eV above the valence-band top and 1.81 eV below the conduction-band bottom. It takes more than one electron at once (negative U), and there the charge −4 lies 0.18 eV higher.", "At a charge of −5, one Nb atom nearby moves 1.8 Å, to lie between two empty sites, and then has 6 O at 1.99 to 2.12 Å. At a charge of −3, one O atom nearby moves 2.5 Å, into the empty site, and then has 1 O at 1.49 Å. At a charge of −2, with one unpaired electron and 82% of the atoms' spin on two O, one O atom nearby moves 2.2 Å, into the empty site, and then has 1 O at 1.35 Å. At a charge of +1, one O atom nearby moves 1.9 Å, into the empty site, and then has 2 O at 1.41 to 1.44 Å, while one other O atom moves 1.8 Å, and 4 atoms have between them formed 3 O–O bonds of 1.41 to 1.48 Å. At a charge of +2, with one unpaired electron and 78% of the atoms' spin on two O, one O atom nearby moves 2.1 Å, into the empty site, and then has 2 O at 1.28 to 1.51 Å, while one other O atom moves 2.0 Å, and 4 atoms have between them formed 3 O–O bonds of 1.28 to 1.51 Å.", "Formation energy, not settled: 5.65 eV with the Fermi level in mid-gap (1.65 eV at the valence-band top and −6.29 eV at the conduction-band bottom), under the conditions of growth that favour the defect most, with a chemical potential, counted from the element at 0 K, of −7.70 eV for Nb, in equilibrium with O₂ gas at 1000 K and 1 bar, solid Mg₄Nb₂O₉ from the Materials Project and solid MgNb₂O₆ from the Materials Project. Under the conditions that favour it least, it costs 6.85 eV more. Where the energy is below zero, the defect would form until it had moved the Fermi level. These energies put the crystal 46 meV per atom above its competing phases of other formulas, so it is taken as level with them, which narrows the chemical potentials' range or fixes them.", "At a charge of +1 the defect can capture an electron from the conduction-band bottom, which frees 3.17 eV. Its luminescence isn't settled, since with the atoms held the charge of 0 didn't stay on the defect, so these numbers are only for information. The atoms then move, by 5.0 amu^½ Å in mass-weighted distance, and give 2.71 eV to phonons, so the emission peaks at 0.46 eV. Of that relaxation, 0.25 eV is the correction for the cell's size, mostly for the ions' polarisation beyond it. The motion and its forces are only those within the cell. By the forces that set off that motion, the phonons' mean energy is 19 meV, and so the Huang–Rhys factor is 139. That makes the band 0.54 eV wide at half its height in the cold, and 0.90 eV at 300 K. The two states' parabolas cross 0.02 eV up, which is the classical barrier to capture without light. Any error in HSE06's gap passes into these energies. This capture is at the level (+1/0), 2.94 eV above the valence-band top and 3.17 eV below the conduction-band bottom. That isn't among the levels above, since the state at a charge of 0 misses being stable by 0.03 eV where it comes nearest. In that state, with one unpaired electron and 91% of the atoms' spin on three O, one O atom nearby moves 2.2 Å, into the empty site, and then has 2 O at 1.36 to 1.44 Å, while one other O atom moves 1.3 Å.", "At a charge of +3, +1, −1 and −3 at least one starting structure didn't settle, or rearranged the whole cell, and is left out. At a charge of −3 or above, the vacancy's holes can bond the anions around it in many ways. So further starting structures brought those anions together, or moved one towards the empty site. The most promising new structures, if any, were also relaxed in r²SCAN, and count where it finds them clearly lower. A still lower one isn't ruled out. At a charge of −5 the correction for the cell's size is 6.2 eV. It takes the charge as a point, and hasn't been tested here at so high a charge, so what rests on that state is less sure than usual."], "on_the_method": {"known_error": "This sort of defect wasn't checked systematically, but donors' levels deeper than 0.1 eV were 0.4 eV from measured ones on average, and anion vacancies' 0.6 eV; formation energies were 0.5 eV off for Schottky and Frenkel pairs, nearly all in halides, and a like calculation of neutral oxygen vacancies was 0.8 eV off."}}, "run_times": {"this_property": ["Our DFT code, r²SCAN single point (26 atoms, 45 k-points): 11 s on 4 vCPUs (Intel Xeon).", "Our DFT code, HSE06 single point with band energies (26 atoms, 3×3×3 k-mesh, bands at 4 k-points): 2.0 min on 16 vCPUs (Intel Xeon).", "Our DFT code, r²SCAN single point with band energies (26 atoms, 90 k-points, bands at 4 k-points): 23 s on 4 vCPUs (Intel Xeon).", "Our DFT code, r²SCAN DFPT Γ-point phonons, permittivity and Born charges with their ground state (26 atoms, 45 k-points, further k-points of its own for the field's response): 55 s on 16 vCPUs (AMD EPYC).", "pydefect, finite-size charge corrections, 87 runs: 1 to 5 s each on 4 vCPUs, summing to 3.6 min.", "Its runs, timed or not, include those on the perfect crystal, and any on an element, but not those behind its hull of competing phases."]}}